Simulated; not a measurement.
{"title": "The residual resistivity of Ta (bcc) with Ru on sites of Ta, 12.0 for each 100 of all its sites", "composition, at.%": {"Ta": 88.0, "Ru": 12.0}, "the perfect crystal": "Ta (bcc), Im-3m (229)", "series": ["The residual resistivity of Ta (bcc) with Ru on sites of Ta", "The residual resistivity of Ta (bcc) with defects, about 12 for each 100 of all the crystal's sites", "The residual resistivity of metals with Ru on sites of the host, about 12 for each 100 of all the crystal's sites"], "method": "The Kubo–Greenwood formula, summed by our own script on the levels and velocities of plane-wave PAW DFT in VASP 6.6.1, in r²SCAN, PBEsol and LDA, all on structures that PBEsol relaxed at 400 eV on 2×2×2 k-points. Each method has one self-consistent run on each cell, on 8 other inequivalent k-points, at 400 eV, with a Gaussian smearing of 0.1 eV and the PBE PAW datasets Ru and Ta. The runs have no spin, and no moments were tried. A periodic cell conducts perfectly by itself, so each one's conductivity, as a mean over directions, was summed with an added scattering rate η of 0.1 to 0.5 eV (a Lorentzian's half width), and fitted to 1/(ρ + aη) + cη. The result is the cells' mean ρ, and the extrapolation is our own. The atoms are at rest, so it leaves out phonons, as well as grain boundaries, surfaces, spin–orbit coupling and localisation beyond the cell.", "structures found by": "Three supercells of different shapes each had 200 Ta sites. In each, 24 random Ta atoms were replaced by Ru. Each cell was shaken and relaxed on the learned potential PET-MAD, and PBEsol then relaxed its atoms and its cell. The disorder is frozen in, and wasn't annealed. We didn't calculate whether the crystal would hold so much, or would hold it in this form, so a real film may instead have other defects, clusters or a second phase.", "our tests": "We compared about 680 of our results with about 3 defects for each 100 sites, in PBEsol, with the dilute limit by another method and program, which they needn't match exactly. In hosts with ample carriers, about 530 defects with no spin gave a median of 0.99 times that limit, with four fifths between 0.78 and 1.22 times, and all between 0.3 and 2.5. Another 70 weak scatterers, whose limit is under 5 µΩ·cm, gave 0.8 to 2.3 times, and 34 that were run with spin 0.2 to 1.9. In semimetals and other hosts with few carriers, 46 gave 0.1 to 3.3 times. That leaves out the cases that we call unresolved and ten whose guests lay in another place, and no larger amount was compared. The functionals share these errors, so their spread is no bound on them.", "lab check": "This method narrowly passed its lab check on crystals. r²SCAN (or PBEsol, for three with moments) was off by a factor of 1.32 on average, where our limit for passing is 1.35, against the measured residual resistivities of 21 crystals with 2 to 26% of vacancies or solutes. It gave 0.6 to 1.3 times the measured value, but 3.5 times for one nitride whose perfect crystal is unstable. It put in the right order all ten pairs that differ only in amount, and whose measured values differ by over 20%. None had interstitials or exchanged atoms, and none was of NiAl, TiN, Ru, Mo, Rh or Ir.", "results": {"r²SCAN": {"the residual resistivity, in µΩ·cm": 20.1, "the same from each cell alone, µΩ·cm": [18.0, 21.6, 20.8], "the same from η of 0.2 to 0.6 eV, µΩ·cm": 21.5, "the same for the perfect crystal, which should give zero, µΩ·cm": 0.0, "states at the Fermi level, per eV and atom": 0.88, "the perfect crystal's states there": 1.2}, "PBEsol": {"the residual resistivity, in µΩ·cm": 19.0, "the same from each cell alone, µΩ·cm": [16.5, 20.8, 19.7], "the same from η of 0.2 to 0.6 eV, µΩ·cm": 20.2, "the same for the perfect crystal, which should give zero, µΩ·cm": 0.0, "states at the Fermi level, per eV and atom": 0.94, "the perfect crystal's states there": 1.3}, "LDA": {"the residual resistivity, in µΩ·cm": 18.4, "the same from each cell alone, µΩ·cm": [15.9, 20.4, 19.0], "the same from η of 0.2 to 0.6 eV, µΩ·cm": 19.6, "the same for the perfect crystal, which should give zero, µΩ·cm": 0.0, "states at the Fermi level, per eV and atom": 0.94, "the perfect crystal's states there": 1.3}}, "the methods' range, as % of their mean": 9, "the resistivity over the number of defects for each 100 of all the sites, µΩ·cm": {"r²SCAN": 1.7, "PBEsol": 1.6, "LDA": 1.5}, "each element's rough share of the states at the Fermi level within the atoms' spheres, in r²SCAN, %": {"Ta": 93, "Ru": 7}, "the relaxed cells, in PBEsol": {"density, g/cm³": 16.8, "the perfect crystal's density, g/cm³": 17.1, "swelling over the perfect crystal with as many sites, % by volume (unsure by 0.5 points or more)": -3.5, "the largest principal strain of any cell against the perfect crystal, at equal volumes, % (unsure by up to 2 points)": 0.2, "rms move of the atoms from their sites, Å": 0.06, "shortest and typical distance from an atom of the first element to the nearest of the second, Å": {"Ru–Ru": [2.82, 3.03], "Ru–Ta": [2.66, 2.71], "Ta–Ta": [2.69, 2.78]}}, "the first cell": {"vectors, Å": [[-3.242, -6.463, -12.922], [3.242, -12.938, 6.468], [-14.564, -1.616, 4.84]], "atoms, Å": [["Ru", -1.65, -14.57, -8.1], ["Ru", -12.95, -12.96, -6.45], ["Ru", -12.95, -19.39, -0.01], ["Ru", -9.76, -16.17, -3.25], ["Ru", -14.54, -14.51, -1.58], ["Ru", -9.74, -9.73, -6.47], ["Ru", -1.63, -8.11, -8.1], ["Ru", 0.01, -12.92, -3.23], ["Ru", -6.47, -16.16, 3.25], ["Ru", 0.01, -12.9, 0.0], ["Ru", -14.58, -8.01, -1.6], ["Ru", -12.91, -9.73, 0.04], ["Ru", -3.2, -6.44, -3.24], ["Ru", -3.22, -12.92, 3.23], ["Ru", -12.97, -9.68, 3.19], ["Ru", -11.29, -11.33, 4.88], ["Ru", -3.23, -6.46, 0.0], ["Ru", -6.49, -12.92, 6.48], ["Ru", -9.7, -6.5, 3.26], ["Ru", -6.48, -6.48, 3.25], ["Ru", -1.61, -1.63, -1.63], ["Ru", -9.71, -12.91, 9.69], ["Ru", -6.5, -9.72, 6.48], ["Ru", -1.62, -8.1, 4.82], ["Ta", -9.72, -19.39, -3.22], ["Ta", -8.17, -17.76, -4.88], ["Ta", -6.45, -16.15, -6.5], ["Ta", -6.49, -19.39, -3.22], ["Ta", -4.86, -17.78, -4.88], ["Ta", -3.21, -16.13, -6.53], ["Ta", -1.61, -17.77, -4.87], ["Ta", -14.58, -14.58, -4.86], ["Ta", -14.56, -17.79, -1.64], ["Ta", -13.0, -16.12, -3.2], ["Ta", -11.35, -14.58, -4.87], ["Ta", -9.74, -12.96, -6.46], ["Ta", -8.16, -11.35, -8.09], ["Ta", -6.49, -9.74, -9.7], ["Ta", -4.83, -8.09, -11.3], ["Ta", -11.39, -17.79, -1.65], ["Ta", -8.16, -14.6, -4.87], ["Ta", -6.47, -12.98, -6.5], ["Ta", -4.82, -11.33, -8.1], ["Ta", -3.21, -9.71, -9.69], ["Ta", -8.15, -17.75, -1.65], ["Ta", -6.47, -16.17, -3.27], ["Ta", -4.82, -14.55, -4.87], ["Ta", -3.2, -12.98, -6.51], ["Ta", -1.56, -11.37, -8.04], ["Ta", -4.84, -17.78, -1.61], ["Ta", -3.19, -16.15, -3.25], ["Ta", -1.54, -14.49, -4.85], ["Ta", 0.03, -16.2, -3.27], ["Ta", -16.19, -9.73, -6.5], ["Ta", -14.62, -8.03, -8.09], ["Ta", -14.57, -11.33, -4.84], ["Ta", -13.0, -9.69, -6.46], ["Ta", -11.33, -8.11, -8.06], ["Ta", -12.99, -12.93, -3.18], ["Ta", -11.37, -11.34, -4.89], ["Ta", -8.13, -8.13, -8.05], ["Ta", -6.47, -6.48, -9.7], ["Ta", -12.98, -16.12, -0.01], ["Ta", -11.32, -14.58, -1.65], ["Ta", -9.76, -12.92, -3.24], ["Ta", -8.14, -11.33, -4.9], ["Ta", -6.45, -9.73, -6.47], ["Ta", -4.87, -8.09, -8.08], ["Ta", -3.19, -6.48, -9.72], ["Ta", -11.36, -17.82, 1.59], ["Ta", -9.74, -16.18, 0.02], ["Ta", -8.13, -14.57, -1.66], ["Ta", -6.49, -12.94, -3.26], ["Ta", -4.82, -11.32, -4.87], ["Ta", -3.17, -9.69, -6.49], ["Ta", -8.09, -17.76, 1.65], ["Ta", -6.48, -16.15, -0.02], ["Ta", -4.84, -14.54, -1.62], ["Ta", -3.22, -12.94, -3.26], ["Ta", -1.55, -11.32, -4.85], ["Ta", -3.21, -16.15, 0.02], ["Ta", -1.55, -14.51, -1.62], ["Ta", 0.02, -16.18, 0.01], ["Ta", -14.62, -8.1, -4.86], ["Ta", -12.95, -6.45, -6.47], ["Ta", -14.55, -11.23, -1.6], ["Ta", -12.99, -9.67, -3.21], ["Ta", -11.36, -8.12, -4.85], ["Ta", -9.73, -6.44, -6.46], ["Ta", -12.98, -12.96, 0.02], ["Ta", -11.38, -11.3, -1.58], ["Ta", -9.74, -9.71, -3.2], ["Ta", -8.14, -8.12, -4.88], ["Ta", -6.48, -6.47, -6.45], ["Ta", -4.82, -4.86, -8.09], ["Ta", -12.98, -16.12, 3.2], ["Ta", -11.33, -14.54, 1.62], ["Ta", -9.73, -12.93, 0.02], ["Ta", -8.11, -11.33, -1.62], ["Ta", -6.47, -9.69, -3.24], ["Ta", -4.8, -8.06, -4.84], ["Ta", -3.19, -6.51, -6.52], ["Ta", -9.74, -16.16, 3.26], ["Ta", -8.06, -14.57, 1.66], ["Ta", -6.47, -12.94, 0.0], ["Ta", -4.83, -11.31, -1.62], ["Ta", -3.19, -9.7, -3.25], ["Ta", -1.57, -8.01, -4.84], ["Ta", -4.84, -14.54, 1.68], ["Ta", -3.23, -12.94, -0.01], ["Ta", -1.55, -11.33, -1.62], ["Ta", -14.52, -11.25, 1.61], ["Ta", -1.6, -14.5, 1.61], ["Ta", 1.61, -14.52, 1.58], ["Ta", -16.14, -6.49, -3.19], ["Ta", -12.98, -6.48, -3.21], ["Ta", -11.37, -8.12, -1.56], ["Ta", -9.74, -6.5, -3.24], ["Ta", -8.12, -4.81, -4.82], ["Ta", -12.94, -12.94, 3.25], ["Ta", -11.39, -11.26, 1.63], ["Ta", -9.7, -9.69, 0.05], ["Ta", -8.09, -8.09, -1.6], ["Ta", -6.49, -6.47, -3.24], ["Ta", -4.81, -4.85, -4.82], ["Ta", -11.31, -14.54, 4.86], ["Ta", -9.74, -12.91, 3.26], ["Ta", -8.09, -11.31, 1.67], ["Ta", -6.45, -9.69, 0.02], ["Ta", -4.8, -8.04, -1.62], ["Ta", -1.61, -4.87, -4.82], ["Ta", -9.7, -16.13, 6.48], ["Ta", -8.03, -14.53, 4.88], ["Ta", -6.48, -12.92, 3.25], ["Ta", -4.81, -11.32, 1.67], ["Ta", -3.22, -9.72, 0.01], ["Ta", -1.65, -8.04, -1.64], ["Ta", -4.88, -14.52, 4.84], ["Ta", -1.59, -11.34, 1.6], ["Ta", 0.03, -9.66, -0.05], ["Ta", -1.66, -14.53, 4.81], ["Ta", 0.05, -12.94, 3.26], ["Ta", -12.94, -12.92, 6.42], ["Ta", -14.57, -4.82, -1.61], ["Ta", -14.49, -8.12, 1.61], ["Ta", -12.97, -6.49, -0.01], ["Ta", -11.32, -4.83, -1.62], ["Ta", -11.32, -8.1, 1.66], ["Ta", -9.72, -6.49, 0.0], ["Ta", -8.12, -4.82, -1.63], ["Ta", -6.45, -3.25, -3.23], ["Ta", -9.73, -9.74, 3.3], ["Ta", -8.09, -8.05, 1.7], ["Ta", -6.49, -6.47, -0.01], ["Ta", -4.81, -4.88, -1.62], ["Ta", -3.2, -3.17, -3.21], ["Ta", -11.32, -14.53, 8.12], ["Ta", -9.74, -12.89, 6.44], ["Ta", -8.03, -11.31, 4.92], ["Ta", -6.47, -9.71, 3.25], ["Ta", -4.85, -8.05, 1.63], ["Ta", -1.65, -4.91, -1.62], ["Ta", -8.09, -14.49, 8.09], ["Ta", -4.86, -11.33, 4.88], ["Ta", -3.21, -9.65, 3.25], ["Ta", -1.61, -8.08, 1.55], ["Ta", 0.04, -6.49, -0.03], ["Ta", -3.24, -12.93, 6.47], ["Ta", -1.65, -11.35, 4.8], ["Ta", 0.01, -9.68, 3.23], ["Ta", 0.04, -12.94, 6.43], ["Ta", 1.62, -11.31, 4.84], ["Ta", -14.58, -4.83, 1.63], ["Ta", -12.95, -6.47, 3.23], ["Ta", -11.31, -4.87, 1.64], ["Ta", -9.71, -3.25, 0.04], ["Ta", -12.91, -9.74, 6.42], ["Ta", -11.29, -8.08, 4.82], ["Ta", -8.08, -4.89, 1.67], ["Ta", -6.48, -3.23, -0.02], ["Ta", -11.33, -11.32, 8.14], ["Ta", -9.75, -9.75, 6.48], ["Ta", -8.12, -8.07, 4.87], ["Ta", -4.86, -4.9, 1.61], ["Ta", -3.22, -3.2, -0.04], ["Ta", -8.08, -11.31, 8.09], ["Ta", -4.94, -8.1, 4.86], ["Ta", -3.19, -6.5, 3.27], ["Ta", -1.63, -4.88, 1.58], ["Ta", -0.01, -3.23, -0.02], ["Ta", 0.01, -6.53, 3.25], ["Ta", -12.91, -3.24, 3.22], ["Ta", -12.95, -6.51, 6.47], ["Ta", -11.28, -4.91, 4.85], ["Ta", -9.7, -3.23, 3.26], ["Ta", -8.13, -1.58, 1.59], ["Ta", -8.11, -4.92, 4.85], ["Ta", -6.5, -3.23, 3.21], ["Ta", -4.85, -1.63, 1.6], ["Ta", -11.3, -14.53, 11.28]]}, "run_times": ["relaxations with the learned potential PET-MAD, and not DFT, 4 runs (200 atoms): 25 to 104 s each on 4 vCPUs (AMD EPYC, Intel Xeon).", "PBEsol relaxation, in VASP, 5 runs (200 atoms): 259 to 3,566 s each on 32 vCPUs (AMD EPYC).", "r²SCAN single point with optical matrix elements, in VASP, 6 runs (200 atoms): 2,652 to 8,169 s each on 32 vCPUs (AMD EPYC, Intel Xeon).", "PBEsol single point with optical matrix elements, in VASP, 6 runs (200 atoms): 925 to 3,068 s each on 32 vCPUs (AMD EPYC, Intel Xeon).", "LDA single point with optical matrix elements, in VASP, 6 runs (200 atoms): 1,363 to 3,200 s each on 32 vCPUs (AMD EPYC, Intel Xeon)."]}